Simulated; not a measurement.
{"formula": "ScTi2Co3", "space_group": "P4/mmm", "property": "relaxed structure and formation energy", "method": {"name": "r²SCAN", "program": "dft", "known_error": "On magnetic metals in our tests, it missed measured formation enthalpies by 0.08 eV per atom and volumes by 2% on average. Its competing phases and elements may have used any of our builds. Put on one zero, their energies agreed within 0.13 meV per atom in nine of ten, but about one magnetic run in fifty ended in another state."}, "notes": ["A learned potential took the relaxation's first steps, and DFT finished it. No distortion of lower symmetry was looked for, except any that an order of spins or orbitals brings, so the crystal may be unstable against one.", "The hull is built from a list of measured and predicted phases of these elements, in the same method. Most of those were relaxed by a learned potential and then loosely by DFT, which in a few left the potential's cell as it was.", "In our tests the cohesive energies of 22 transition metals missed by 0.4 eV per atom on average, and a compound carries its elements' errors in proportion.", "The states at the Fermi level are averaged over about 0.1 eV.", "A label such as Co1 counts that element's sites, in the structure's order.", "The formation energy is relative to hcp Sc (ferromagnetic in r²SCAN, unlike the real metal; the moments lower that metal by about 40 meV per Sc atom), ω-Ti (lower in r²SCAN than its usual form) and ferromagnetic fcc Co (lower in r²SCAN than its usual form).", "Our list of phases has no other structure of this formula, so none was compared.", "r²SCAN puts the magnetic metals Cr, Fe and Co too low in energy beside many of their compounds, so one that has been made can seem unstable, most of all where that element is among its competing phases. In our tests, the formation energies of CoSb, Co₂P, Zr₂Co, HfCo₂, FeGe, FeSi and Cr₃Si lay about 0.1 to 0.2 eV per atom above measured ones, but those of Pt's alloys with Cr or Fe (CrPt₃, FePt, FePt₃ and Fe₃Pt) lay about as far below.", "r²SCAN can give a metal moments that are too large, or that the real one lacks, and can choose the wrong order."], "structure": {"cell": {"a": 3.025, "c": 9.217}, "sites": [["Sc", "1a", 0, 0, 0], ["Ti", "2g", 0, 0, 0.3371], ["Co", "1d", 0.5, 0.5, 0.5], ["Co", "2h", 0.5, 0.5, 0.1891]], "relaxed_in": "r²SCAN", "before_relaxation": {"source": "a calculated one from the Open Quantum Materials Database", "space_group": "P4/mmm", "cell": {"a": 2.97, "c": 9.231}, "sites": [["Sc", "1a", 0, 0, 0], ["Ti", "2g", 0, 0, 0.3381], ["Co", "1d", 0.5, 0.5, 0.5], ["Co", "2h", 0.5, 0.5, 0.1931]]}}, "values": {"formation_energy_eV_per_atom": -0.393, "energy_above_hull_meV_per_atom": 0, "cohesive_energy_eV_per_atom": 4.99, "band_gap_eV": 0.0, "states_at_fermi_level_per_eV_per_atom": 0.38, "unenhanced_sommerfeld_coefficient_mJ_per_K2_per_mol_of_atoms": 0.89, "density_g_per_cm3": 6.25, "volume_Å3_per_atom": 14.06, "magnetic_order": "ferromagnetic", "kind_of_order_is_decided_in_this_method": true, "net_moment_μB_per_formula_unit": 2.04, "dimensions_of_bonding": 3, "is_polar": false, "nearest_neighbours_Å": {"Ti–Co": 2.54, "Sc–Co": 2.76}, "neighbours": {"Sc": "8 Co at 2.76 Å, 4 Sc at 3.02 Å and 2 Ti at 3.11 Å", "Ti": "8 Co (4 at 2.54 and 4 at 2.61 Å), 5 Ti (1 at 3.00 and 4 at 3.02 Å) and 1 Sc at 3.11 Å", "Co1": "8 Ti at 2.61 Å and 6 Co (2 at 2.87 and 4 at 3.02 Å)", "Co2": "4 Ti at 2.54 Å, 4 Sc at 2.76 Å and 5 Co (1 at 2.87 and 4 at 3.02 Å)"}, "lowest_mixture_of_other_formulas": [{"formula": "ScTi4Co5", "space_group": "P4/mmm", "share_of_atoms": 0.556, "formation_energy_eV_per_atom": -0.397, "structure_is_from": "Alexandria"}, {"formula": "ScTiCo2", "space_group": "P4/mmm", "share_of_atoms": 0.444, "formation_energy_eV_per_atom": -0.377, "structure_is_from": "OQMD"}], "energy_above_that_mixture_meV_per_atom": -5}, "notes_on_the_results": {"notes": ["The relaxed crystal is itself among the listed phases, one from OQMD."]}, "run_times": {"relaxation_and_ground_state": ["The learned potential PET-OMat, first guess at the structure, which DFT may not use (6 atoms): 10 s on 4 vCPUs (AMD EPYC).", "r²SCAN single point, 3 runs (spin-polarised): from 12 s (12 atoms, 200 k-points, light settings) to 43 s (6 atoms, 384 k-points, light settings) on 4 vCPUs, summing to 81 s.", "r²SCAN relaxation, 4 runs (spin-polarised): from 18 s (6 atoms, 486 k-points, 5 steps) to 97 s (12 atoms, 264 k-points, 6 steps) on 4 vCPUs, summing to 2.6 min.", "r²SCAN single point, 17 runs: from 5 s (6 atoms, 384 k-points, light settings) to 37 s (24 atoms, 96 k-points, spin-polarised, light settings) on 4 vCPUs, summing to 5.0 min.", "r²SCAN single point with band energies (6 atoms, 1,014 k-points, bands at 234 k-points, spin-polarised): 21 s on 4 vCPUs (AMD EPYC 9R45).", "Together these used 38 vCPU-minutes."]}}